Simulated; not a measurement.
{"film": "amorphous In–Ga–Zn oxide (In:Ga:Zn = 2:2:1)", "defect": "one added H", "series": "Added H atoms in amorphous In–Ga–Zn oxide (In:Ga:Zn = 2:2:1), from site to site", "method": "Plane-wave PAW DFT in our DFT code, at the one k-point (¼, ¼, ¼) and at the film's own fixed lattice. r²SCAN found the structures, with the middle of a smooth cutoff at 330 eV in the searches and then at 540 eV. HSE06, DD-PBE0 and HISS are single points at those structures, at 510 eV. DD-PBE0 has 1/ε∞ = 0.278 of exact exchange, by the film's calculated ε∞, and HISS is a double range-separated hybrid. An even number of electrons was relaxed without spin, and then tested for a lower magnetic state in r²SCAN, but in the hybrids only at saddles with a narrow gap. \"HSE06, relaxed\" is no single point, but has each structure converged again in HSE06. At each charge DFT relaxed starting structures about the site, and for a full shell that stayed there a learned potential proposed more. The lowest form at the site was taken, which needn't be the lowest in the cell. Where hops were searched, it then settled, step by step, into any lower minimum that it reaches with its electrons kept, either over less than 0.2 eV or, if that minimum is no hop away, by a way no higher than its lowest hop. Values are for the settled form unless they say otherwise. H was searched throughout one sphere, of radius 3.5 Å about an O, so its forms lie at different places. At +1 it's a hydroxyl. At −1 it was searched as H⁻ on metal, and separately as a hydroxyl beside two electrons that metals trap within 4.2 Å of the H, and a level takes the lower of those in each method unless it says otherwise. That second search mostly began by drawing two metals together as the O between them made way. It had no learned potential, hops or settling, so how fast its form arises is unknown, and charge 0 wasn't started from it. A hop moves an O or H by over 1.5 Å to another site, or changes what an H is bonded to. It keeps any trapped electrons at every minimum and saddle on its way, and in r²SCAN has a barrier back of at least 0.15 eV. Its barrier is r²SCAN's highest saddle over the start, with no zero-point energy or correction for images. Where it has several, those within 0.1 eV of that one were tested too, and some lower ones, as where its prefactor is large. Its rate adds the waiting time over any of them that lengthens the wait by a quarter or more in some method. An untested one may still be the slowest. A rate is along that one way, and counts no time in any minimum but the start. A hop's end may fall further. A single hop may be undone, so these aren't the activation energies of diffusion. Climbing-image nudged elastic bands (NEBs) ran towards the likeliest neighbouring minima. A saddle was sought at each hump, and any that converged was relaxed down both sides, until saddles, or NEBs with no hump, joined the two ends, or a few rounds had run. The lowest hops found are given, with each sort of end in turn. Rates are from harmonic transition-state theory with quantum modes and no thermal expansion, times Skodje and Truhlar's tunnelling factor for a parabolic barrier. A prefactor is one saddle's rate divided by exp(−barrier/kT), so it includes the zero-point energy, which the barrier leaves out. Every method's rate has r²SCAN's prefactor, in which any other mode within 15 cm⁻¹ of zero counts as 15. The modes are the whole cell's, at the lower cutoff. Structures and charges are r²SCAN's. In, Ga and Zn count as bonded to O within 2.65, 2.35 and 2.5 Å, and to H within 2.45, 2.2 and 2.25. A bond to O is broken or made if it passes that by 0.15 Å on both sides. Coordinates are in Å from the O, the vacant site, the H or the middle of two H.", "film's_making": "The film is modelled by 8 cubic, periodic and stoichiometric cells of 168 atoms, with no surface and no hydrogen of their own. A learned potential cooled each from a melt, at 10 K/ps from 1,900 to 700 K, at no pressure. r²SCAN relaxed the cells to zero pressure, though a cube keeps a shear stress of about 1 GPa, and aged them: it put a vacancy (neutral, and +2) or a proton at each O, or a hydride beside each metal atom, relaxed, undid that and relaxed again, and kept any form that was over 0.04 eV lower with no O–O or metal–metal bond. A wider search can still find lower ones. A sputtered or ALD film isn't made so, and its structure may differ.", "known_errors": "At 34 sites r²SCAN's search was repeated with twice the effort and another seed. Of their 50 lowest barriers, 37 stayed within 0.05 eV. The rest moved by a median of 24%, and three several-fold, mostly as the defect began in another form. At the full cutoff and with opposite finite differences, 12 hops' r²SCAN prefactors moved by 0.08 of a decade (root mean square; 20%), but the harmonic approximation itself wasn't tested. Converged again in cells eight times as large, in r²SCAN at the lower cutoff, 61 barriers moved by 0.10 eV (root mean square; 12% of their mean), and most where the defect rearranges the film widely. Nine more had saddles whose filled level lay over r²SCAN's conduction edge or within 0.3 eV of it, and at least four of those ionised. Even with their electrons kept at the defect, the nine fell by 25% on average (17% in HSE06 at those structures), and two by over 75%. At the same structures, 31 r²SCAN barriers differed in VASP by 0.05 eV (root mean square; 6%). Against the RPA at the same structures, 36 barriers of defects with H were on average 12% lower in r²SCAN, and 7 to 8% in HSE06 and DD-PBE0, while HISS's scattered by 12%. For 24 of bare vacancies, the root mean square difference was 5% in HSE06 and DD-PBE0, 10% in r²SCAN and 14% in HISS. ", "lab_check": "We found no measurement of single hops in a film, or of H⁻'s, so only H⁺'s long-range diffusion was tested. For H⁺ in crystalline In₂O₃, HSE06's diffusivity at 450 °C was 6 times the measured one, within our bar of 30 times, but its activation energy was 44% (0.21 eV) too high, which misses our bar of 25%. In amorphous InGaZnO₄, HSE06's diffusivity (a geometric mean of eight cells) was off from four measured ones by a factor of 12 (from the logarithms' root mean square), within the bar of 30, being about 12 times too low at 100 °C and 19 times too high at 400. Its activation energy was 54% (0.44 eV) over the slope through those four, which misses the bar of 25%, and the other methods' were 46 to 68% over. The search was widened after the first comparison, in which HSE06 had a factor of 14 and 61%. The four are from one study, by way of a later paper's figure, of films rich in H whose ratio we took to be 1:1:1, and don't lie on one line: deuterium's slope up to 200 °C is 0.89 eV, and H's from 300 °C is 1.29. In crystalline ZnO, where we set no bar as measured slopes disagree, HSE06's diffusivity at 300 °C was about 85 times two measured ones, which traps may lower. Models of films' anneals and transistors' drift that were built on like calculations have missed their tests against measurements.", "cell": {"atoms": "In28 Ga28 Zn14 O98", "side_Å": 12.85, "film's_density_g/cm³": 5.88}, "site": "cell 7, site 156, an O that was chosen at random, apart from its cell's others", "charges": [{"charge": "+1", "start": {"hydrogen_is": "a hydroxyl", "hydrogen": [{"nearest_O_Å": 0.971, "next_O_Å": 2.12, "between_those_O_Å": 3.08, "nearest_O's_metals": "Zn at 2.02 Å (4 O), Ga at 2.03 Å (5 O), In at 2.30 Å (6 O)", "Bader_charge_e": 0.58}]}, "search": "20 relaxations at neighbouring places, 26 NEBs and 35 saddles", "hops": [{"hop": "the proton moves to another O", "saddles_on_the_way": 1, "H_moves_Å": [1.86], "film's_change": {"furthest_move": "O by 0.37 Å"}, "saddle": {"its_unstable_mode_moves_most": "H", "hydrogen": [{"nearest_O_Å": 1.229, "next_O_Å": 1.24, "between_those_O_Å": 2.42, "nearest_O's_metals": "Ga at 1.88 Å (5 O), Ga at 1.91 Å (5 O), In at 2.45 Å (6 O)", "Bader_charge_e": 0.61}], "atoms_within_3.5_Å_of_the_moving_H_xyz": "H 0.00 0.00 0.00; O 0.04 -1.04 -0.66; O -0.31 0.75 0.94; In -1.73 -0.99 1.03; Zn 1.30 0.39 2.02; O -0.52 1.33 -2.10; Ga -0.18 -0.57 -2.47; Ga 1.02 -2.43 0.22; Ga 0.85 2.29 -1.21; O 2.31 1.34 -0.70; O 2.13 -1.36 1.40; O -0.31 -2.43 1.57; O -2.95 0.43 0.04; Ga -0.99 2.55 1.52; O 0.21 3.32 0.18; O 1.63 -0.28 -2.92; O -2.10 -1.12 -2.49", "imaginary_wavenumber_cm⁻¹": 1057}, "end": {"hydrogen_is": "a hydroxyl", "hydrogen": [{"nearest_O_Å": 0.978, "next_O_Å": 2.23, "between_those_O_Å": 3.17, "nearest_O's_metals": "Ga at 1.95 Å (5 O), Ga at 1.96 Å (5 O), In at 2.52 Å (6 O)", "Bader_charge_e": 0.6}]}, "end_over_the_start_eV": {"r²SCAN": 0.25, "HSE06": 0.26, "DD-PBE0": 0.26, "HISS": 0.26, "HSE06, relaxed": 0.26}, "barrier_eV": {"r²SCAN": 0.5, "HSE06": 0.51, "DD-PBE0": 0.53, "HISS": 0.6, "HSE06, relaxed": 0.51}, "barrier's_range_across_methods": {"eV": 0.1, "percent_of_their_mean": 18}, "zero-point_change_eV": -0.14, "rates": {"100 °C": {"prefactor_THz": 580.0, "log10_of_the_rate_per_second": {"r²SCAN": 8.0, "HSE06": 7.9, "DD-PBE0": 7.6, "HISS": 6.7, "HSE06, relaxed": 7.9}, "range_in_decades": 1.3, "H's_rate_over_D's": 5.2}, "250 °C": {"prefactor_THz": 140.0, "log10_of_the_rate_per_second": {"r²SCAN": 9.3, "HSE06": 9.2, "DD-PBE0": 9.0, "HISS": 8.4, "HSE06, relaxed": 9.2}, "range_in_decades": 0.9, "H's_rate_over_D's": 3.3}, "400 °C": {"prefactor_THz": 67.0, "log10_of_the_rate_per_second": {"r²SCAN": 10.1, "HSE06": 10.0, "DD-PBE0": 9.9, "HISS": 9.4, "HSE06, relaxed": 10.0}, "range_in_decades": 0.7, "H's_rate_over_D's": 2.5}}}, {"hop": "the proton moves to another O", "saddles_on_the_way": 2, "H_moves_Å": [2.91], "film's_change": {"furthest_move": "Zn by 0.84 Å", "move_over_0.5_Å": "1 Zn", "bonds_broken": "1 Zn–O", "bonds_made": "1 Zn–O"}, "saddle": {"its_unstable_mode_moves_most": "H", "hydrogen": [{"nearest_O_Å": 0.969, "next_O_Å": 1.93, "between_those_O_Å": 2.61, "nearest_O's_metals": "Zn at 1.96 Å (4 O), In at 2.16 Å (6 O)", "Bader_charge_e": 0.56}], "atoms_within_3.5_Å_of_the_moving_H_xyz": "H 0.00 0.00 0.00; O 0.33 -0.21 -0.89; O 0.88 -0.41 1.66; Zn 2.06 -0.57 -0.03; O -1.79 1.20 0.59; Ga -0.49 2.26 -0.23; In -0.94 -1.94 -1.14; In -1.19 -0.20 2.29; O -1.49 -2.02 1.07; O 0.66 2.65 1.12; O 0.84 2.39 -1.62; O -2.27 -0.46 -1.98", "imaginary_wavenumber_cm⁻¹": 114}, "end": {"hydrogen_is": "a hydroxyl", "hydrogen": [{"nearest_O_Å": 1.004, "next_O_Å": 1.56, "between_those_O_Å": 2.55, "nearest_O's_metals": "In at 2.00 Å (5 O), In at 2.13 Å (6 O)", "Bader_charge_e": 0.63}]}, "end_over_the_start_eV": {"r²SCAN": -0.26, "HSE06": -0.31, "DD-PBE0": -0.32, "HISS": -0.37, "HSE06, relaxed": -0.31}, "barrier_eV": {"r²SCAN": 0.62, "HSE06": 0.6, "DD-PBE0": 0.6, "HISS": 0.57, "HSE06, relaxed": 0.59}, "barrier's_range_across_methods": {"eV": 0.05, "percent_of_their_mean": 8}, "zero-point_change_eV": 0.0, "rates": {"100 °C": {"prefactor_THz": 11.0, "log10_of_the_rate_per_second": {"r²SCAN": 4.6, "HSE06": 5.0, "DD-PBE0": 5.0, "HISS": 5.3, "HSE06, relaxed": 5.0}, "range_in_decades": 0.7, "H's_rate_over_D's": 1.1}, "250 °C": {"prefactor_THz": 12.0, "log10_of_the_rate_per_second": {"r²SCAN": 7.1, "HSE06": 7.3, "DD-PBE0": 7.3, "HISS": 7.5, "HSE06, relaxed": 7.4}, "range_in_decades": 0.5, "H's_rate_over_D's": 1.0}, "400 °C": {"prefactor_THz": 12.0, "log10_of_the_rate_per_second": {"r²SCAN": 8.4, "HSE06": 8.6, "DD-PBE0": 8.6, "HISS": 8.8, "HSE06, relaxed": 8.6}, "range_in_decades": 0.4, "H's_rate_over_D's": 1.0}}}, {"hop": "the proton moves to another O", "saddles_on_the_way": 1, "H_moves_Å": [1.59], "film's_change": {"furthest_move": "Ga by 0.46 Å", "bonds_broken": "1 Ga–O"}, "saddle": {"its_unstable_mode_moves_most": "H", "hydrogen": [{"nearest_O_Å": 1.188, "next_O_Å": 1.27, "between_those_O_Å": 2.39, "nearest_O's_metals": "Ga at 1.88 Å (4 O), In at 2.20 Å (6 O), In at 2.31 Å (6 O)", "Bader_charge_e": 0.61}], "atoms_within_3.5_Å_of_the_moving_H_xyz": "H 0.00 0.00 0.00; O -1.11 -0.33 -0.26; O 1.02 0.02 0.76; In 0.06 -2.03 0.79; Ga 0.56 1.79 1.49; O 1.09 0.34 -2.24; In -2.37 1.05 0.89; Ga -1.73 -0.94 -1.93; O -0.95 1.12 2.46; O 1.45 -2.39 -0.95; O -0.70 2.85 0.41; Ga 2.40 1.32 -1.29; O 1.84 2.43 0.08; Zn 2.80 -0.49 1.67; Ga 1.44 -1.57 -2.60; O -0.54 -2.07 -2.74", "imaginary_wavenumber_cm⁻¹": 987}, "end": {"hydrogen_is": "a hydroxyl", "hydrogen": [{"nearest_O_Å": 0.984, "next_O_Å": 2.05, "between_those_O_Å": 2.65, "nearest_O's_metals": "Ga at 1.92 Å (4 O), In at 2.27 Å (6 O), In at 2.37 Å (6 O)", "Bader_charge_e": 0.62}]}, "end_over_the_start_eV": {"r²SCAN": 0.46, "HSE06": 0.49, "DD-PBE0": 0.5, "HISS": 0.56, "HSE06, relaxed": 0.49}, "barrier_eV": {"r²SCAN": 0.68, "HSE06": 0.7, "DD-PBE0": 0.72, "HISS": 0.79, "HSE06, relaxed": 0.7}, "barrier's_range_across_methods": {"eV": 0.11, "percent_of_their_mean": 15}, "zero-point_change_eV": -0.14, "rates": {"100 °C": {"prefactor_THz": 700.0, "log10_of_the_rate_per_second": {"r²SCAN": 5.6, "HSE06": 5.4, "DD-PBE0": 5.1, "HISS": 4.1, "HSE06, relaxed": 5.4}, "range_in_decades": 1.5, "H's_rate_over_D's": 4.7}, "250 °C": {"prefactor_THz": 180.0, "log10_of_the_rate_per_second": {"r²SCAN": 7.7, "HSE06": 7.5, "DD-PBE0": 7.3, "HISS": 6.6, "HSE06, relaxed": 7.6}, "range_in_decades": 1.1, "H's_rate_over_D's": 3.1}, "400 °C": {"prefactor_THz": 92.0, "log10_of_the_rate_per_second": {"r²SCAN": 8.9, "HSE06": 8.7, "DD-PBE0": 8.6, "HISS": 8.0, "HSE06, relaxed": 8.7}, "range_in_decades": 0.8, "H's_rate_over_D's": 2.5}}}]}, {"charge": "−1", "start": {"hydrogen_is": "H on metal", "hydrogen": [{"nearest_O_Å": 2.546, "its_metals": "In at 1.87 Å (5 O), In at 2.03 Å (5 O)", "Bader_charge_e": -0.47}]}, "search": "22 relaxations at neighbouring places, 13 NEBs and 23 saddles", "ionising": "It can give electrons to the conduction band, as it becomes a hydroxyl. In r²SCAN the lowest such way found has its top 1.13 eV over the start. That is only an upper bound, and has no rate, since the band lies well over its true edge at this k-point.", "hops": [{"hop": "H moves among the metals", "saddles_on_the_way": 1, "H_moves_Å": [3.43], "film's_change": {"furthest_move": "O by 1.46 Å", "move_over_0.5_Å": "4 O, 1 Ga, 1 Zn and 2 In", "bonds_broken": "3 In–O, 2 Ga–O and 1 Zn–O", "bonds_made": "3 In–O and 2 Ga–O"}, "saddle": {"its_unstable_mode_moves_most": "H", "hydrogen": [{"nearest_O_Å": 2.179, "its_metals": "In at 1.81 Å (5 O)", "Bader_charge_e": -0.44}], "atoms_within_3.5_Å_of_the_moving_H_xyz": "H 0.00 0.00 0.00; In 0.23 1.76 -0.36; O -1.41 -1.58 0.51; Ga -2.23 0.09 0.76; In 0.18 -1.57 1.88; O -1.35 1.68 1.23; O 1.59 0.72 -1.77; O 2.18 -1.09 1.52; In 2.76 -0.74 -0.73; O 1.77 2.13 1.07; O 0.18 0.18 3.12; O -0.71 -0.73 -3.02; O -0.88 2.33 -2.21; O 1.62 -2.42 -1.69; O -3.30 0.45 -0.71; Ga 0.95 0.03 -3.31", "imaginary_wavenumber_cm⁻¹": 194}, "end": {"hydrogen_is": "H on metal", "hydrogen": [{"nearest_O_Å": 2.432, "its_metals": "In at 1.84 Å (5 O), Ga at 1.99 Å (4 O), In at 2.20 Å (5 O)", "Bader_charge_e": -0.47}]}, "end_over_the_start_eV": {"r²SCAN": 0.26, "HSE06": 0.23, "DD-PBE0": 0.23, "HISS": 0.25, "HSE06, relaxed": 0.24}, "barrier_eV": {"r²SCAN": 0.78, "HSE06": 0.76, "DD-PBE0": 0.76, "HISS": 0.82, "HSE06, relaxed": 0.76}, "barrier's_range_across_methods": {"eV": 0.06, "percent_of_their_mean": 8}, "zero-point_change_eV": -0.03, "rates": {"100 °C": {"prefactor_THz": 91.0, "log10_of_the_rate_per_second": {"r²SCAN": 3.4, "HSE06": 3.7, "DD-PBE0": 3.6, "HISS": 2.9, "HSE06, relaxed": 3.7}, "range_in_decades": 0.8, "H's_rate_over_D's": 1.2}, "250 °C": {"prefactor_THz": 90.0, "log10_of_the_rate_per_second": {"r²SCAN": 6.4, "HSE06": 6.6, "DD-PBE0": 6.6, "HISS": 6.0, "HSE06, relaxed": 6.6}, "range_in_decades": 0.6, "H's_rate_over_D's": 1.2}, "400 °C": {"prefactor_THz": 90.0, "log10_of_the_rate_per_second": {"r²SCAN": 8.1, "HSE06": 8.2, "DD-PBE0": 8.2, "HISS": 7.8, "HSE06, relaxed": 8.3}, "range_in_decades": 0.5, "H's_rate_over_D's": 1.2}}}]}], "note_on_the_runs": "A run of rough relaxations has up to four, with the time of all and the steps of the longest.", "run_times": ["rough r²SCAN relaxations of a search, in our DFT code, 11 runs (169 atoms): 118 to 702 s each on 8 vCPUs (AMD EPYC).", "rough r²SCAN bands, with their saddles and descents, in our DFT code, 39 runs (169 atoms): 277 to 3,035 s each on 8 vCPUs (AMD EPYC).", "r²SCAN saddle search and single point, in our DFT code, 5 runs (169 atoms): 279 to 534 s each on 8 vCPUs (AMD EPYC).", "single points in HSE06, DD-PBE0, HISS, with the search for lower states, in our DFT code, 8 runs (169 atoms): 37 to 62 s each on one H200.", "HSE06 saddle search and single point, in our DFT code, 4 runs (169 atoms): 27 to 35 s each on one H200.", "r²SCAN relaxation and single point, in our DFT code, 4 runs (169 atoms): 224 to 312 s each on 8 vCPUs (AMD EPYC).", "HSE06 relaxation and single point, in our DFT code, 4 runs (169 atoms): 23 to 30 s each on one H200.", "the whole cell's rough r²SCAN force constants, by finite differences, in our DFT code, 5 runs (169 atoms): 166 to 212 s each on one H200.", "the whole cell's rough r²SCAN force constants, by finite differences, in our DFT code, 2 runs (169 atoms): 199 to 230 s each on one H100.", "single points in r²SCAN, HSE06, DD-PBE0, HISS, with the search for lower states, in our DFT code, 2 runs (169 atoms): 40 to 43 s each on one H100."]}